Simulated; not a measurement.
{"formula": "LiUNbO6", "space_group": "P2_1/c", "property": "refractive index and optical absorption", "method": {"name": "r²SCAN by independent particles, moved to HSE06's gap, without excitons, local fields, phonons or spin–orbit coupling", "program": "dft", "known_error": "In our tests on 54 crystals with direct gaps over 1.2 eV, it missed the refractive index measured below the gap by 3% on average, while Abbe numbers were about a quarter too high, and absorption near the edge was often only half the measured."}, "notes": ["The onsets share the error of HSE06's gap.", "Coordinates of k are in the reciprocal axes of the conventional cell.", "The remaining notes are on the crystal's structure and ground state.", "Where empty 5f levels set the gap, that in r²SCAN can be far narrower than a hybrid functional's, and we haven't tested it against measurement.", "With spin–orbit coupling a gap in r²SCAN is usually too narrow, so it needn't be nearer the real one than the gap without."], "caution": "Some of these results are doubtful; see the notes after them.", "values": {"refractive_index_at_long_wavelengths": 2.04, "electronic_permittivity": 4.16, "refractive_index_at_589_nm": 2.1, "refractive_index_at_589_nm_by_polarisation": {"along c": 2.09, "along b": 2.1, "perpendicular to the bc plane": 2.1}, "birefringence_at_long_wavelengths": 0.043, "birefringence_at_589_nm": 0.013, "abbe_number": 23, "onset_of_direct_absorption_at_1_per_μm_eV": 4.01, "onset_above_band_gap_eV": 0.27, "onset_of_direct_absorption_at_10_per_μm_eV": 4.21, "direct_absorption_at_589_nm_per_μm": 0, "efficiency_of_an_ideal_solar_cell_0.5_μm_thick_by_direct_absorption_percent": 0.0}, "structure": {"cell": {"a": 10.244, "b": 6.439, "c": 7.551, "beta": 100.81}, "sites": [["Li", "4e", 0.0014, 0.0001, 0.3184], ["U", "4e", 0.307, 0.1987, 0.5786], ["Nb", "4e", 0.2748, 0.7493, 0.8192], ["O", "4e", 0.0975, 0.7483, 0.275], ["O", "4e", 0.1251, 0.161, 0.5332], ["O", "4e", 0.296, 0.0527, 0.2855], ["O", "4e", 0.3035, 0.0477, 0.868], ["O", "4e", 0.3107, 0.6745, 0.0788], ["O", "4e", 0.4875, 0.2176, 0.6249]], "relaxed_in": "r²SCAN", "starting_structure": "a calculated one from the Materials Project"}, "ground_state": {"method": "r²SCAN", "program": "dft", "energy_above_hull_meV_per_atom": 0, "magnetic_order": "none"}, "notes_on_the_results": {"notes": ["Every transition is moved up by 1.55 eV, which makes the least direct gap 3.87 eV, as in HSE06. The band gap in HSE06 is 3.74 eV, and without phonons nothing is absorbed between the two.", "The transition across r²SCAN's least direct gap, at the zone-boundary point k = (0.5, 0, 0), is forbidden or nearly so: its Kane energy 2|p|²/m is under 0.01 eV. The first transition at that point whose mean Kane energy is 1 eV or more lies 0.32 eV higher.", "Some polarisation reaches 1 per μm at 3.96 eV, and at 4.51 eV all of them do, a spread of 0.55 eV. The first polarisation lies at 5° from c and the last perpendicular to the bc plane, 85° apart.", "Up to 11 eV, the mean ε₂, smoothed by 0.1 eV, has peaks of 3.8 at 4.9 eV, 5.6 at 7.6 eV and 3.7 at 10.0 eV.", "With an empty 5f shell, the real absorption can begin far under HSE06's gap. UO₃'s begins about 1 eV under it (Wei et al., Chem. Sci. 16, 6744, 2025), and uranyl salts absorb from 2.5 eV (Skrodzki et al., Sci. Rep. 8, 11629, 2018), though our HSE06 gives UO₂F₂ a gap of 5.0 eV. If p, d or f levels of uranium form a band edge, spin–orbit coupling mixes them, which can brighten a weak or forbidden transition, though not one that parity forbids, and can shrink the spread between polarisations. r²SCAN misplaces the f levels of uranium, so the transitions from or to them are unreliable.", "Spin–orbit coupling, which is left out, narrows the least direct gap by 0.35 eV, and may move the onsets by as much.", "A uranyl group also absorbs light from about 2.5 eV (Skrodzki et al., 2018, Sci. Rep. 8, 11629), by an excitation within the group, which a band gap leaves out.", "The remaining notes are on the crystal's structure and ground state.", "The ground state's band edges weren't searched for again with spin–orbit coupling, so its gap with that may be too wide."]}, "run_times": {"this_property": ["HSE06 single point with band energies (36 atoms, 18 k-points, bands at 7 k-points): 6.0 min on 16 vCPUs (AMD EPYC).", "r²SCAN single point with independent-particle optics (36 atoms, 36 k-points, 18-point k-mesh for the optics, 306 bands, k·p interpolation between the k-points): 69 s on 16 vCPUs (AMD EPYC).", "r²SCAN single point with independent-particle optics (36 atoms, 36 k-points, 1 k-point for the optics, 119 empty bands): 23 s on 16 vCPUs (Intel Xeon).", "Together these used 2.0 vCPU-hours."]}}